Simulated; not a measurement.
{"formula": "C11H8N4O7", "space_group": "P-1", "property": "refractive index and optical absorption", "method": {"name": "r²SCAN+rVV10 by independent particles, moved to HSE06's gap, without excitons, local fields, phonons or spin–orbit coupling", "program": "dft", "known_error": "In our tests on three crystals of molecules or rare-gas atoms the refractive index was 6 to 9% too high, partly because their relaxed cells are denser than the measured ones."}, "notes": ["Local fields, which are strong in a molecule or a molecular ion, would lower the index most along its bonds, and can halve the birefringence, though they hardly changed a carbonate's.", "The onsets rest on HSE06's gap, which is too narrow in such crystals, and leave out excitons, which lower a real edge and so take back much of that error, or reverse it. In our two tests, that gap lay 0.3 and 0.4 eV above the measured edge of absorption.", "Coordinates of k are in the reciprocal axes of the conventional cell.", "The remaining notes are on the crystal's structure and ground state.", "In a crystal of molecules, the gap in r²SCAN+rVV10 was typically 35 to 45% narrower than by G₀W₀ in our tests."], "caution": "The crystal's structure or ground state is in some doubt; see the notes after the results.", "structure": {"cell": {"a": 6.71, "b": 8.948, "c": 10.059, "alpha": 89.94, "beta": 80.42, "gamma": 87.72}, "sites": [["C", "2i", 0.0044, 0.1543, 0.2484], ["C", "2i", 0.0399, 0.2532, 0.1405], ["C", "2i", 0.0883, 0.0096, 0.2389], ["C", "2i", 0.1505, 0.2023, 0.0212], ["C", "2i", 0.2043, 0.961, 0.1201], ["C", "2i", 0.2404, 0.0515, 0.9985], ["C", "2i", 0.2844, 0.3573, 0.4885], ["C", "2i", 0.33, 0.2044, 0.486], ["C", "2i", 0.3376, 0.4418, 0.3727], ["C", "2i", 0.4287, 0.1393, 0.3678], ["C", "2i", 0.4382, 0.372, 0.2571], ["H", "2i", 0.0232, 0.6332, 0.8508], ["H", "2i", 0.0679, 0.9363, 0.3252], ["H", "2i", 0.2076, 0.4099, 0.5806], ["H", "2i", 0.2873, 0.1366, 0.5742], ["H", "2i", 0.3031, 0.5607, 0.372], ["H", "2i", 0.467, 0.021, 0.3548], ["H", "2i", 0.4437, 0.8307, 0.8276], ["H", "2i", 0.487, 0.4293, 0.1633], ["O", "2i", 0.1576, 0.8881, 0.5367], ["O", "2i", 0.1675, 0.6623, 0.6149], ["O", "2i", 0.169, 0.2656, 0.7978], ["O", "2i", 0.2081, 0.4394, 0.9405], ["O", "2i", 0.3233, 0.7625, 0.2325], ["O", "2i", 0.3444, 0.0109, 0.8897], ["O", "2i", 0.3566, 0.7461, 0.0156], ["N", "2i", 0.114, 0.7957, 0.627], ["N", "2i", 0.1789, 0.3094, 0.9118], ["N", "2i", 0.3003, 0.814, 0.1228], ["N", "2i", 0.4814, 0.2241, 0.2584]], "relaxed_in": "r²SCAN+rVV10", "starting_structure": "a measured one from the Crystallography Open Database"}, "values": {"refractive_index_at_long_wavelengths": 1.91, "electronic_permittivity": 3.66, "refractive_index_at_589_nm": 2.07, "refractive_index_at_589_nm_by_polarisation": {"at 21° from a": 1.56, "at 29° from b": 2.12, "at 39° from c": 2.42}, "birefringence_at_long_wavelengths": 0.641, "birefringence_at_589_nm": 0.857, "abbe_number": 5.2, "onset_of_direct_absorption_at_1_per_μm_eV": 2.85, "onset_above_band_gap_eV": 0.1, "onset_of_direct_absorption_at_10_per_μm_eV": 2.91, "direct_absorption_at_589_nm_per_μm": 0, "efficiency_of_an_ideal_solar_cell_0.5_μm_thick_by_direct_absorption_percent": 6.4}, "ground_state": {"method": "r²SCAN+rVV10", "program": "dft", "energy_above_hull_meV_per_atom": 529, "magnetic_order": "none"}, "notes_on_the_results": {"notes": ["Every transition is moved up by 0.72 eV, which makes the least direct gap 2.81 eV, as in HSE06. The band gap in HSE06 is 2.75 eV, and without phonons nothing is absorbed between the two.", "The transition across r²SCAN+rVV10's least direct gap, at the zone-boundary point k = (0.5, 0.5, 0), is forbidden or nearly so: its Kane energy 2|p|²/m is under 0.01 eV. The first transition at that point whose mean Kane energy is 1 eV or more lies 0.15 eV higher.", "Some polarisation reaches 1 per μm at 2.82 eV, and at 3.07 eV all of them do, a spread of 0.26 eV. The first polarisation lies at 54° from b and the last at 31° from a, 88° apart.", "Up to 10 eV, the mean ε₂, smoothed by 0.1 eV, has peaks of 3.8 at 3.1 eV, 4.6 at 5.4 eV and 1.7 at 7.2 eV.", "Sunlight (AM1.5G) offers 3.5 mA/cm² above the band gap of 2.75 eV, of which a film 500 nm thick on a mirror, with no reflection at its front, absorbs 2.8 by direct transitions. With only the radiative loss of a perfect absorber with that gap, a film's efficiency would be 6.4%.", "The remaining notes are on the crystal's structure and ground state.", "Its volume ends 8% smaller and its cell's a ends 7% shorter than in the measured structure from which it began. The calculation leaves out thermal and zero-point expansion."]}, "run_times": {"this_property": ["HSE06 single point with band energies (60 atoms, 18 k-points, bands at 6 k-points): 65 s on 32 vCPUs (Intel Xeon).", "r²SCAN+rVV10 single point with independent-particle optics (60 atoms, 40 k-points, 259 bands, k·p interpolation between the k-points): 77 s on 16 vCPUs (Intel Xeon).", "r²SCAN+rVV10 single point with independent-particle optics (60 atoms, 40 k-points, 1 k-point for the optics, 78 empty bands): 75 s on 16 vCPUs (Intel Xeon).", "Together these used 75 vCPU-minutes."]}}